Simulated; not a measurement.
{"formula": "BaInTe2", "space_group": "P2_1/c", "property": "band gap", "method": {"name": "HSE06, without phonons or spin–orbit coupling, but for the values that name the coupling", "program": "dft", "known_error": "In our tests HSE06 closed several narrow gaps, of up to 0.3 eV, and an optical one of 0.75 eV. A zero can also be false where the real crystal has a lower symmetry."}, "notes": ["The calculation keeps the crystal's symmetry, so it could miss a gap that needs orbitals or charges to order, or atoms to pair."], "caution": "The crystal's structure or ground state is in some doubt; see the notes after the results.", "structure": {"cell": {"a": 8.396, "b": 9.925, "c": 8.314, "beta": 111.42}, "sites": [["Ba", "4e", 0.2426, 0.1194, 0.5031], ["In", "4e", 0.3016, 0.6768, 0.6114], ["Te", "4e", 0.0614, 0.6853, 0.8072], ["Te", "4e", 0.4622, 0.1005, 0.2174]], "relaxed_in": "r²SCAN+rVV10", "starting_structure": "a calculated one from the Alexandria database"}, "values": {"band_gap_eV": 0.0, "band_gap_with_spin_orbit_eV": 0.0}, "ground_state": {"method": "r²SCAN+rVV10", "program": "dft", "energy_above_hull_meV_per_atom": 134, "band_gap_eV": 0.0, "band_gap_with_spin_orbit_eV": 0.0, "magnetic_order": "none"}, "notes_on_the_results": {"notes": ["The valence and conduction bands overlap, by at least 0.20 eV.", "When HSE06 is made self-consistent with spin–orbit coupling, any gap is still under 0.05 eV.", "The remaining notes are on the crystal's structure and ground state.", "The ground state's bands, in r²SCAN+rVV10, touch or overlap only slightly, and that functional can close a real gap."]}, "run_times": {"this_property": ["HSE06 single point with band energies (16 atoms, 24 k-points, bands at 6 k-points): 36 s on 32 vCPUs (Intel Xeon).", "HSE06+SOC single point with band energies (16 atoms, 24 k-points, bands at 3 k-points): 16 min on 8 vCPUs (Intel Xeon).", "Together these used 2.4 vCPU-hours."]}}